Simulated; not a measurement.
{"formula": "K3Bi3NpSe8", "space_group": "R-3m", "property": "magnetic ordering temperature, exchange couplings and magnons", "method": {"name": "r²SCAN linear response, with a classical Monte Carlo", "program": "The DFT code and UppASD 6.0.2", "known_error": "Our tests had too few crystals with such spins to give its error."}, "notes": ["These values belong to the calculated collinear order, which may well not be the real one, and another order would have others.", "The spins are turned slightly, with all the electrons free to relax, and the energy is mapped on E = −Σ J e·e over pairs of unit vectors, so a positive J favours parallel spins.", "The response is on a k-mesh of 24 points, with 312 empty bands and a smearing of 0.05 eV.", "The Curie–Weiss temperature is much rougher than an ordering temperature, and can have the wrong sign where couplings compete.", "With the same couplings, quantum spins S would have mean-field and Curie–Weiss temperatures (S + 1)/S times as large as these classical ones.", "The remaining notes are on the crystal's structure and ground state.", "A partly filled 5f shell has several states in r²SCAN, and a calculation can end in one that is up to 0.1 eV per atom above the lowest, with another gap and another ranking of the magnetic orders.", "The ground state's moments on neptunium are the spins alone, without the orbital moments that spin–orbit coupling brings. The real moments on neptunium, and their order, may be quite different, or they may vanish.", "r²SCAN puts the filled 5f levels of neptunium too high and the empty ones too low, so the real gap may be much wider than r²SCAN's. The ground state leaves out spin–orbit coupling, which may narrow or close its gap.", "r²SCAN+rVV10 can choose the wrong magnetic order, or give one to a crystal that really has none."], "caution": "Some of these results are doubtful; see the notes after them.", "values": {"neel_temperature_K": null}, "structure": {"cell": {"a": 8.43, "c": 23.171}, "sites": [["K", "9d", 0.5, 0, 0.5], ["Bi", "9e", 0.5, 0, 0], ["Np", "3a", 0, 0, 0], ["Se", "6c", 0, 0, 0.2615], ["Se", "18h", 0.1611, 0.8389, 0.0689]], "relaxed_in": "r²SCAN+rVV10", "starting_structure": "a calculated one from the Alexandria database"}, "ground_state": {"method": "r²SCAN+rVV10", "program": "dft", "energy_above_hull_meV_per_atom": 10, "magnetic_order": "antiferromagnetic", "kind_of_order_is_decided_in_this_method": false}, "notes_on_the_results": {"notes": ["Because of the f moments of Np, none of the figures below is given as a value.", "In this calculation it is an insulator. Its spins are Np 3.00 μB, with what they induce around them. Spin–orbit coupling is left out, and the functional describes the f moments of Np badly, so what follows may be far from the truth.", "The chief couplings in meV, each with the first atom's number of such neighbours and how their spins lie: Np–Np −0.35 (6 at 8.43 Å, 67% opposed), +0.03 (6 at 9.13 Å, 33% opposed).", "All of one atom's couplings add up to: Np +0.69 meV. In such a sum each counts as positive where it favours this order. The model fades them out between 7 and 14 Å, and each sum is of the faded ones, though the chief couplings are given whole. Pairs that the crystal's symmetry relates have different couplings in this order, which no Heisenberg model on a rigid lattice would give. The couplings are therefore averaged, and then add up to: Np +0.67 meV. In the model, parallel spins lie 1.2 meV per spin above this order, with the structure held.", "Cooled in UppASD, the model ends in a spiral or canted state, 0.14 meV per spin below this order. That gain is 29.0% of the cooled state's energy. In that state the Np–Np pairs at 8.43 Å that are parallel in this order have a mean cosine of −0.50, and the Np–Np pairs at 8.43 Å that are opposed in this order have a mean cosine of −0.50. That is for the averaged couplings. With those that were calculated, a small turn lowers this order's energy markedly, so a canted state or another order may lie lower.", "In a classical Monte Carlo (UppASD) the cooled state orders at 1.0 K, against 3.7 K in mean field. That state isn't the collinear order that was calculated. Couplings from small turns may not hold so far from the calculated order, so they suggest only that turning some spins would lower it. In one direction its order has next to no stiffness, since its layers or chains are hardly coupled or since couplings cancel, and a lone layer or chain of such spins never quite orders. So the Monte Carlo's figure is only an estimate: the temperature at which the order spreads across the finite sample that was simulated, or across one of its layers. Whether and where the real crystal orders would depend on its anisotropy and on quantum fluctuations, which are left out. The Curie–Weiss temperature is −6.9 K for these classical spins.", "In our tests this response put near neighbours' couplings up to about 4 meV too far in favour of the order that it started from. With couplings as weak as these, that can decide whether the order is stable, and raise its temperature and its magnons' energies and speeds.", "The remaining notes are on the crystal's structure and ground state.", "The magnetic order is undecided, since the orders that were compared may have ended in different structures or states."]}, "run_times": {"this_property": ["r²SCAN single point (30 atoms, 24 k-points, spin-polarised, light settings): 70 s on 16 vCPUs (Intel Xeon).", "r²SCAN single point with exchange couplings (30 atoms, 24 k-points, spin-polarised): 7.6 min on 32 vCPUs (Intel Xeon).", "UppASD, classical Heisenberg Monte Carlo temperature scan with the model's ground state (2 spins and 18 couplings per cell, supercells of some thousands of spins): 22 s on 16 vCPUs (AMD EPYC).", "Together these used 4.5 vCPU-hours."]}}